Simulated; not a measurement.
{"property": "hyperfine couplings of a paramagnetic defect, as ESR and ENDOR would see them", "host": "wurtzite GaN", "formula": "GaN", "defect": "Li on a site of Ga next to Zn on a site of Ga", "symbol": "Li_Ga–Zn_Ga", "charge": -1, "spin_S": "1", "method": "Every coupling is calculated by DFT, and not measured, in the plane-wave PAW program VASP 6.6.1 (a patched build), with the tensors as in Szász, Hornos, Marsman and Gali (Phys. Rev. B 88, 075202). Each is under its method's name: the screened hybrid HSE06; DD-PBE0, an unscreened hybrid with a share of 1/ε∞ = 0.184 of exact exchange (with ε∞ from r²SCAN in our DFT code); the meta-GGA r²SCAN; or the GGA PBEsol. With less exact exchange a trapped carrier tends to spread further. The cell has 156 sites, on r²SCAN's lattice from our DFT code, with the Γ point alone, a cutoff of 435 eV and the PAW files Ga_d_GW, Li_sv_GW, N and Zn_GW. The starting structure and the spin came from an earlier search over sites, shapes and spins, in r²SCAN and HSE06 in our DFT code. HSE06 relaxed it at that spin, aiming at forces under 0.05 eV/Å. Each method was then made self-consistent at that one structure and spin, from HSE06's orbitals. To show the one k-point's error, which is probably smaller in the hybrids, PBEsol was also run on a 2×2×2 Monkhorst–Pack mesh. The contact term includes VASP's perturbative term for the core's polarisation at N, which VASP finds with a GGA's potential in every method. It leaves out the frozen core's polarisation at Ga and Zn. No zero-field splitting is given, since this method can't give one for spins on heavier atoms or on separate anions. The calculation is scalar-relativistic, with no spin–orbit coupling, and so has no g shift and no orbital term. It has no vibrations either. Nuclear spins, moments and abundances are from EasySpin's table, after Stone (IAEA INDC(NDS)-0658 and 0650). For Zn the quadrupole moment is from Stone's later table (INDC(NDS)-0833).", "lab_check": "For nuclei other than transition-metal guests' own, the method passed its check against 73 measured couplings of 45 centres: HSE06's median error in a coupling's size was 7%, with 65 within 30%. DD-PBE0's was 7%, r²SCAN's 10% and PBEsol's 19%. HSE06's median error in 16 measured quadrupole couplings' sizes was 8%, and 58 of 71 centres had the point group of their source's model. Signs weren't checked, and many of the measured values were read from abstracts or from others' tables. Another 8 measured centres have no finished calculation.", "known_error": "In tests in HSE06 on a few centres, the largest coupling of the atom with the most spin changed by up to 7% in a cell twice as large (5 centres, in SiC, AlN, Si₃N₄ and HfO₂), by up to 3% with a higher cutoff and finer grids (9 centres), and by under 1% when relaxed further (10). In the first two of those tests, weaker couplings changed by up to 11% and 6%. All of those were at the Γ point. For five more centres in smaller cells of InGaZnO₄, In₂O₃ and ZnO, three of them at a mean-value point, the higher cutoff and finer grids changed none by over 4%. In narrower gaps the spin reaches further, and the errors are larger: for Se⁺ in Si, in PBEsol, 512 sites on a mesh changed the nearest Si's coupling by about 20%, and a weaker one by over a factor of two. Each PAW file was tested on a few small radicals or free ions, against all-electron X2C in PySCF in the same functional, with the coupling's operator by our own code. Each isotope below has VASP's error in a for the worst test with s-like spin, and for the worst with pure p or d spin, whose a comes from polarisation alone, where there was such a test. Those errors are percentages of the all-electron HSE06 value, and a positive one lies on the side away from zero. With p or d spin, much of r²SCAN's and PBEsol's difference from HSE06 in a is this error in the core's treatment, so b and the atoms' spins compare the functionals more fairly. The field gradients weren't tested in that way. Quadrupole couplings of B, Zn, Ga, Ge and In may be somewhat off. Searching 61 defects again, with three times the random moves, found a lower state at 7 of their 183 stable charges (4%).", "definitions": "Couplings are for H = S·A·I, with the state's whole spin S, and include the sign of the isotope's magnetic moment. The isotropic part a is the contact term. The axial part b is half of the dipolar principal value of largest size, so an axial tensor has a + 2b along its axis and a − b across it. At g = 2, 28.0 MHz splits a line by 1 mT. Vzz is the electric field gradient's principal value of largest size, and η is |Vxx − Vyy|/|Vzz|. In the methods other than HSE06, b and Vzz are from the principal values whose axes lie nearest to HSE06's. An atom's spin is the net spin, in electrons, of all the space that is nearer to it than to any other atom, so a vacancy's is shared among its neighbours. The parts by angular momentum are those within its PAW sphere, which misses much of a diffuse orbital and can take in some of a neighbour's. Places are in Å from the defect's middle. They and the axes are in the Cartesian frame of the primitive cell below. A small v is a vacancy.", "notes": ["The quadrupole coupling of Li may be somewhat too large. "], "structure_in_HSE06": {"in_words": "One Li lies on a 4-fold site of Ga, with 4 N at 1.94 to 2.28 Å. One Zn lies on a 4-fold site of Ga, with 4 N at 2.00 to 2.03 Å. Those two atoms are 3.30 Å apart.", "atoms_as_element_x_y_z_spin": ["Li 0.86 -0.50 -1.31 0.07", "Zn -0.86 0.50 1.31 0.02", "N 0.76 -2.34 -1.90 0.04", "N 2.41 0.51 -1.90 0.04", "N 0.83 -0.48 0.87 0.77", "N -2.48 -0.49 0.68 0.00", "N -0.81 2.40 0.68 0.00", "N -0.81 0.47 3.35 0.07", "N -1.02 0.59 -1.97 0.77"]}, "spin_on_all_atoms_by_element": {"HSE06": {"Ga": -0.03, "Li": 0.07, "N": 1.95, "Zn": 0.02}, "DD-PBE0": {"Ga": -0.03, "Li": 0.06, "N": 1.94, "Zn": 0.02}, "r²SCAN": {"Ga": -0.04, "Li": 0.05, "N": 1.96, "Zn": 0.03}, "PBEsol": {"Ga": 0.01, "Li": 0.04, "N": 1.91, "Zn": 0.04}, "PBEsol on the mesh": {"Ga": 0.01, "Li": 0.05, "N": 1.9, "Zn": 0.04}}, "isotopes": {"⁶⁷Zn": {"I": "5/2", "γ/2π_MHz/T": 2.669, "Q_barn": 0.122, "natural_abundance_percent": 4.1, "tests_on_radicals": {"with s-like spin": {"all_electron_a_in_HSE06_MHz": 577, "VASP's_error_percent": {"HSE06": -2, "r²SCAN": -1, "PBEsol": 0}}, "VASP's_error_in_b_in_HSE06_percent": 3}}, "⁷Li": {"I": "3/2", "γ/2π_MHz/T": 16.548, "Q_barn": -0.04, "natural_abundance_percent": 92.41, "tests_on_radicals": {"with s-like spin": {"all_electron_a_in_HSE06_MHz": 385, "VASP's_error_percent": {"HSE06": -5, "r²SCAN": -7, "PBEsol": -4}}}}, "⁶⁹Ga": {"I": "3/2", "γ/2π_MHz/T": 10.248, "Q_barn": 0.171, "natural_abundance_percent": 60.108, "tests_on_radicals": {"with s-like spin": {"all_electron_a_in_HSE06_MHz": 1783, "VASP's_error_percent": {"HSE06": -1, "r²SCAN": -3, "PBEsol": 0}}, "with pure p spin": {"all_electron_a_in_HSE06_MHz": -310, "VASP's_error_percent": {"HSE06": 22, "r²SCAN": 31, "PBEsol": 5}}, "VASP's_error_in_b_in_HSE06_percent": -2}}, "¹⁴N": {"I": "1", "γ/2π_MHz/T": 3.078, "Q_barn": 0.02044, "natural_abundance_percent": 99.632, "tests_on_radicals": {"with s-like spin": {"all_electron_a_in_HSE06_MHz": 127, "VASP's_error_percent": {"HSE06": 2, "r²SCAN": 13, "PBEsol": 5}}, "with pure p spin": {"all_electron_a_in_HSE06_MHz": 26.2, "VASP's_error_percent": {"HSE06": 6, "r²SCAN": 67, "PBEsol": 22}}, "VASP's_error_in_b_in_HSE06_percent": 3}}}, "about_the_shells": "No symmetry was imposed on the runs. The approximate point group has those of the crystal's operations that keep the nearby atoms within 0.07 Å (0.2 Å in a flexible network, if its bonds match), and the main spins and their couplings within 15%, in HSE06 or on a mesh if one was run. Spins and tensors are averaged over it, since the supercell and its k-point often have less symmetry than the defect. Where they split like nuclei by more than that, the group found is too low. A shell is the nuclei of one element that lie about as far from the defect's middle and whose principal values match within about 5% of the largest, by symmetry or by chance. Its values are their mean, and its place, neighbours and axis are those of one of them. Only the defect's own atoms, those with the most spin and the most strongly coupled are given, and none that lies nearly as close to the defect's image in the next cell. The values are for one frozen structure, whose spin can be gathered on fewer atoms than ESR finds. A real centre that hops or tunnels between like distortions shows their average, and one on another of the host's sites may differ.", "approximate_point_group": "Cs", "shells": [{"nucleus": "⁶⁷Zn", "count": 1, "role": "the defect's own", "place_Å": "-0.87 0.50 1.31", "from_the_nearest_atom_with_the_most_spin_Å": 3.29, "neighbours": "4 N at 2.00 to 2.03 Å", "spin_on_each_atom": {"HSE06": 0.018, "DD-PBE0": 0.022, "r²SCAN": 0.027, "PBEsol": 0.04, "PBEsol on the mesh": 0.042}, "spin_in_its_sphere_in_HSE06": {"s": -0.006, "d": 0.026}, "isotropic_a_MHz": {"HSE06": -12.2, "DD-PBE0": -12.3, "r²SCAN": -13.8, "PBEsol": -10.2, "PBEsol on the mesh": -10.4}, "axial_b_MHz": {"HSE06": -1.71, "DD-PBE0": -1.92, "r²SCAN": -2.22, "PBEsol": -2.41, "PBEsol on the mesh": -2.48}, "principal_values_in_HSE06_MHz": [-15.6, -11.6, -9.26], "axis_of_b_in_HSE06": "0.50 0.87 0.00", "quadrupole_coupling_eQVzz/h_MHz": {"HSE06": 9.89, "DD-PBE0": 10.4, "r²SCAN": 10.9, "PBEsol": 11.6, "PBEsol on the mesh": 11.8}, "η_in_HSE06": 0.8}, {"nucleus": "⁷Li", "count": 1, "role": "the defect's own", "place_Å": "0.87 -0.50 -1.31", "from_the_nearest_atom_with_the_most_spin_Å": 2.28, "neighbours": "4 N at 1.94 to 2.28 Å", "spin_on_each_atom": {"HSE06": 0.067, "DD-PBE0": 0.063, "r²SCAN": 0.053, "PBEsol": 0.044, "PBEsol on the mesh": 0.048}, "spin_in_its_sphere_in_HSE06": {"p": 0.007}, "isotropic_a_MHz": {"HSE06": -1.32, "DD-PBE0": -2.94, "PBEsol": -4.87, "PBEsol on the mesh": -5.15}, "axial_b_MHz": {"HSE06": -1.7, "DD-PBE0": -1.59, "r²SCAN": -1.47, "PBEsol": -1.02, "PBEsol on the mesh": -1.08}, "principal_values_in_HSE06_MHz": [-4.72, 1.72, -0.98], "axis_of_b_in_HSE06": "0.50 0.87 0.00", "quadrupole_coupling_eQVzz/h_MHz": {"HSE06": 0.35, "DD-PBE0": 0.34, "r²SCAN": 0.33, "PBEsol": 0.25, "PBEsol on the mesh": 0.26}, "η_in_HSE06": 0.59}, {"nucleus": "⁶⁹Ga", "count": 2, "place_Å": "2.41 0.49 1.34", "from_the_nearest_atom_with_the_most_spin_Å": 4.78, "neighbours": "4 N at 1.92 to 1.96 Å", "spin_on_each_atom": {"HSE06": -0.005, "DD-PBE0": -0.004, "r²SCAN": -0.006, "PBEsol": 0.0, "PBEsol on the mesh": 0.0}, "spin_in_its_sphere_in_HSE06": {"s": -0.006, "p": -0.011, "d": 0.009}, "isotropic_a_MHz": {"HSE06": -50.6, "DD-PBE0": -48.3, "r²SCAN": -51.7, "PBEsol": -41.5, "PBEsol on the mesh": -41.8}, "axial_b_MHz": {"HSE06": -0.54, "DD-PBE0": -0.6, "r²SCAN": -0.59, "PBEsol": -0.9, "PBEsol on the mesh": -0.92}, "principal_values_in_HSE06_MHz": [-51.7, -50.3, -49.8], "axis_of_b_in_HSE06": "0.02 1.00 0.00", "quadrupole_coupling_eQVzz/h_MHz": {"HSE06": 9.74, "DD-PBE0": 9.8, "r²SCAN": 9.88, "PBEsol": 9.89, "PBEsol on the mesh": 9.91}, "η_in_HSE06": 0.51}, {"nucleus": "⁶⁹Ga", "count": 2, "place_Å": "-0.80 2.38 -1.23", "from_the_nearest_atom_with_the_most_spin_Å": 1.95, "neighbours": "4 N at 1.90 to 1.95 Å", "spin_on_each_atom": {"HSE06": -0.006, "DD-PBE0": -0.005, "r²SCAN": -0.007, "PBEsol": -0.001, "PBEsol on the mesh": -0.001}, "spin_in_its_sphere_in_HSE06": {"s": -0.006, "p": -0.011, "d": 0.009}, "isotropic_a_MHz": {"HSE06": -50.3, "DD-PBE0": -48.5, "r²SCAN": -50.6, "PBEsol": -36.0, "PBEsol on the mesh": -35.9}, "axial_b_MHz": {"HSE06": 0.56, "DD-PBE0": 0.74, "r²SCAN": 0.85, "PBEsol": 0.98, "PBEsol on the mesh": 0.99}, "principal_values_in_HSE06_MHz": [-51.2, -50.6, -49.2], "axis_of_b_in_HSE06": "-0.42 0.90 -0.11", "quadrupole_coupling_eQVzz/h_MHz": {"HSE06": 18.1, "DD-PBE0": 17.6, "r²SCAN": 16.5, "PBEsol": 14.7, "PBEsol on the mesh": 15.0}, "η_in_HSE06": 0.65}, {"nucleus": "⁶⁹Ga", "count": 1, "place_Å": "-0.81 0.47 -3.91", "from_the_nearest_atom_with_the_most_spin_Å": 1.95, "neighbours": "4 N at 1.92 to 1.95 Å", "spin_on_each_atom": {"HSE06": -0.004, "DD-PBE0": -0.004, "r²SCAN": -0.005, "PBEsol": 0.0, "PBEsol on the mesh": 0.0}, "spin_in_its_sphere_in_HSE06": {"s": -0.005, "p": -0.011, "d": 0.01}, "isotropic_a_MHz": {"HSE06": -48.2, "DD-PBE0": -46.2, "r²SCAN": -48.2, "PBEsol": -33.4, "PBEsol on the mesh": -33.8}, "axial_b_MHz": {"HSE06": 1.25, "DD-PBE0": 1.22, "r²SCAN": 1.11, "PBEsol": 1.24, "PBEsol on the mesh": 1.21}, "principal_values_in_HSE06_MHz": [-50.0, -48.8, -45.7], "axis_of_b_in_HSE06": "0.67 -0.38 -0.64", "quadrupole_coupling_eQVzz/h_MHz": {"HSE06": 13.5, "DD-PBE0": 12.6, "r²SCAN": 11.0, "PBEsol": 8.08, "PBEsol on the mesh": 8.64}, "η_in_HSE06": 0.55}, {"nucleus": "¹⁴N", "count": 1, "role": "the one with the most spin in HSE06", "place_Å": "-1.02 0.59 -1.97", "neighbours": "3 Ga at 1.95 Å and 1 Li at 2.28 Å", "spin_on_each_atom": {"HSE06": 0.775, "DD-PBE0": 0.731, "r²SCAN": 0.67, "PBEsol": 0.476, "PBEsol on the mesh": 0.505}, "spin_in_its_sphere_in_HSE06": {"s": 0.019, "p": 0.51}, "isotropic_a_MHz": {"HSE06": 13.2, "DD-PBE0": 11.7, "r²SCAN": 22.4, "PBEsol": 6.67, "PBEsol on the mesh": 7.1}, "core's_part_of_a_in_HSE06_MHz": -18.2, "axial_b_MHz": {"HSE06": 17.9, "DD-PBE0": 17.1, "r²SCAN": 15.8, "PBEsol": 10.8, "PBEsol on the mesh": 11.5}, "principal_values_in_HSE06_MHz": [49.1, -4.85, -4.71], "axis_of_b_in_HSE06": "0.82 -0.48 0.31", "quadrupole_coupling_eQVzz/h_MHz": {"HSE06": 4.39, "DD-PBE0": 4.02, "r²SCAN": 3.41, "PBEsol": 1.58, "PBEsol on the mesh": 1.85}, "η_in_HSE06": 0.03}, {"nucleus": "¹⁴N", "count": 1, "place_Å": "0.83 -0.48 0.87", "from_the_nearest_atom_with_the_most_spin_Å": 3.56, "neighbours": "2 Ga at 1.92 Å, 1 Zn at 2.00 Å and 1 Li at 2.19 Å", "spin_on_each_atom": {"HSE06": 0.769, "DD-PBE0": 0.737, "r²SCAN": 0.708, "PBEsol": 0.581, "PBEsol on the mesh": 0.603}, "spin_in_its_sphere_in_HSE06": {"s": 0.019, "p": 0.512}, "isotropic_a_MHz": {"HSE06": 12.7, "DD-PBE0": 11.4, "r²SCAN": 23.8, "PBEsol": 8.53, "PBEsol on the mesh": 8.77}, "core's_part_of_a_in_HSE06_MHz": -18.2, "axial_b_MHz": {"HSE06": 17.6, "DD-PBE0": 16.9, "r²SCAN": 16.1, "PBEsol": 11.6, "PBEsol on the mesh": 12.3}, "principal_values_in_HSE06_MHz": [47.9, -5.41, -4.36], "axis_of_b_in_HSE06": "-0.19 0.11 0.98", "quadrupole_coupling_eQVzz/h_MHz": {"HSE06": 4.62, "DD-PBE0": 4.32, "r²SCAN": 3.88, "PBEsol": 2.31, "PBEsol on the mesh": 2.57}, "η_in_HSE06": 0.22}, {"nucleus": "¹⁴N", "count": 1, "place_Å": "-0.81 0.47 3.35", "from_the_nearest_atom_with_the_most_spin_Å": 5.32, "neighbours": "3 Ga at 1.91 to 1.92 Å and 1 Zn at 2.03 Å", "spin_on_each_atom": {"HSE06": 0.075, "DD-PBE0": 0.084, "r²SCAN": 0.095, "PBEsol": 0.113, "PBEsol on the mesh": 0.114}, "spin_in_its_sphere_in_HSE06": {"s": 0.004, "p": 0.055}, "isotropic_a_MHz": {"HSE06": 4.72, "DD-PBE0": 4.67, "r²SCAN": 6.01, "PBEsol": 4.47, "PBEsol on the mesh": 4.56}, "core's_part_of_a_in_HSE06_MHz": -1.96, "axial_b_MHz": {"HSE06": 2.02, "DD-PBE0": 2.25, "r²SCAN": 2.48, "PBEsol": 2.69, "PBEsol on the mesh": 2.76}, "principal_values_in_HSE06_MHz": [8.77, 2.72, 2.69], "axis_of_b_in_HSE06": "-0.31 0.18 0.93", "quadrupole_coupling_eQVzz/h_MHz": {"HSE06": -0.43, "DD-PBE0": -0.37, "r²SCAN": -0.33, "PBEsol": -0.2, "PBEsol on the mesh": -0.21}, "η_in_HSE06": 0.49}], "agreement_between_methods": {"about": "Each is against HSE06. The overlap is 1 − Σ|s − s′|/Σ(|s| + |s′|) over all atoms, and is 1 where their spins are the same. The counts and the mean are over the shells above that have a principal value of 5 MHz or more in HSE06, and the mean is of the changes' sizes, in the principal value whose axis lies nearest to that of HSE06's largest.", "DD-PBE0": {"overlap_of_the_atoms'_spins": 0.96, "shells_with_the_same_sign_of_a": "7 of 7", "same_strongest_shell": true, "mean_change_in_the_largest_principal_value_percent": 5}, "r²SCAN": {"overlap_of_the_atoms'_spins": 0.91, "shells_with_the_same_sign_of_a": "7 of 7", "same_strongest_shell": false, "mean_change_in_the_largest_principal_value_percent": 10}, "PBEsol": {"overlap_of_the_atoms'_spins": 0.75, "shells_with_the_same_sign_of_a": "7 of 7", "same_strongest_shell": true, "mean_change_in_the_largest_principal_value_percent": 24}}, "host_crystal": {"space_group": "P6_3mc", "primitive_cell_Å": ["3.1839 0.0000 0.0000", "-1.5920 2.7574 0.0000", "0.0000 0.0000 5.1846"], "supercell_matrix": [[3, -1, 1], [-2, -3, 2], [1, -2, -2]], "nearest_image_Å": 12.6}, "run_times": ["a rough start in PBEsol or PBEsol+U, an HSE06 relaxation, and the couplings in HSE06 and then in the three other methods, and in PBEsol on a mesh, in VASP (156 atoms): 6,223 s on 32 vCPUs (Intel Xeon)."]}